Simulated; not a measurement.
{"formula": "Cs3KZn2Cl8", "space_group": "P-3m1", "property": "band gap", "method": {"name": "HSE06, without phonons or spin–orbit coupling, but for the values that name the coupling", "program": "dft"}, "structure": {"cell": {"a": 7.4, "c": 9.597}, "sites": [["Cs", "1a", 0, 0, 0], ["Cs", "2d", "1/3", "2/3", 0.3731], ["K", "1b", 0, 0, 0.5], ["Zn", "2d", "1/3", "2/3", 0.8012], ["Cl", "2d", "1/3", "2/3", 0.0301], ["Cl", "6i", 0.1725, 0.8275, 0.7004]], "relaxed_in": "r²SCAN+rVV10", "starting_structure": "a calculated one from the Alexandria database"}, "values": {"band_gap_eV": 6.16, "gap_type": "direct", "valence_top_at": "Γ", "conduction_bottom_at": "Γ", "least_direct_gap_eV": 6.16, "band_gap_with_spin_orbit_eV": 6.12}, "ground_state": {"method": "r²SCAN+rVV10", "program": "dft", "energy_above_hull_meV_per_atom": 33, "band_gap_eV": 5.34, "magnetic_order": "none"}, "notes_on_the_results": {"notes": ["The gap with spin–orbit coupling is HSE06's, less the 0.04 eV that the coupling takes from the gap in r²SCAN on this structure."], "on_the_method": {"known_error": "In our tests on 19 halides to which it gave over 6 eV, HSE06 was 2 eV narrower than the measured gap on average."}}, "run_times": {"this_property": ["HSE06 single point with band energies (14 atoms, 18 k-points, bands at 2 k-points): 26 s on 16 vCPUs (Intel Xeon).", "r²SCAN single point, 2 runs (14 atoms): 14 s (18 k-points) and 23 s (100 k-points) on 4 vCPUs (Intel Xeon).", "r²SCAN single point with band energies, 2 runs (14 atoms, 18 k-points): 14 s (bands at 3 k-points) and 28 s (bands at 24 k-points) on 4 vCPUs (Intel Xeon).", "r²SCAN+SOC single point with band energies (14 atoms, 18 k-points, with a search for the band edges over many further k-points): 13 s on 16 vCPUs (Intel Xeon).", "Together these used 16 vCPU-minutes.", "Of these, the runs added for a study of the band edges with spin–orbit coupling (methods run: r²SCAN, r²SCAN+SOC) used 8.7 vCPU-minutes.", "A calculation may also rest on runs that weren't added for it."]}}